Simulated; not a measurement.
{"material": "amorphous Ga₂O₃", "defect": "holes trapped by the film itself, singly and as a closed-shell pair", "method": "These results are calculated by density functional theory, in the hybrid HSE06 unless a key names another functional. The film is modelled by 6 periodic cells, with no surface, which were chosen from 8 for a low energy and a wide gap. First the learned potential PET-MAD-S 1.6 quenched them from the melt at about 50 K/ps, with springs to keep hot anions from pairing. r²SCAN then aged each by keeping whichever of over 100 local disturbances lowered it, and r²SCAN+rVV10 relaxed it to zero stress. Plain r²SCAN then relaxed its atoms once more. Each site is one cell, with the deepest trap that was found in it at each charge. A pair can lie elsewhere than a single carrier, or switch several bonds, so U needn't be one trap's. Our plane-wave PAW DFT code relaxed each charge at fixed volume and spin, first in r²SCAN (500 eV) from distorted starts and from the neighbouring charges' structures, and then in HSE06 (450 eV) from the best of those, at the k-point (¼, ¼, ¼), with Γ too for the band edges. Spin–orbit coupling and zero-point motion are left out. Charged cells have Kumagai and Oba's correction, and vertical levels that of Gake et al., both in our own code, with the film's dielectric constants from perturbation theory in r²SCAN, at Γ in one to three of its cells.", "known_error": "In our tests, mostly on vacancies, H and main-group guests in oxides and nitrides, a site's thermodynamic level in HSE06 moved by 0.05 eV in VASP at the same structures (root mean square), by 0.2 in a cell four times as large, and by 0.2 with 60% more starts, which moved a mean of six sites by 0.1. Most hardly moved, and a few by 1 eV or more. Those starts moved HSE06's vertical levels by 0.4 eV, and formation energies in both HSE06 and r²SCAN by 0.2, apart from two sites in Si₃N₄. Where we compared them, HSE06's gaps of such cells lay from about 1.5 eV under measured ones (SiO₂ and AlN) to about 1 over (Nb₂O₅), so whether a level near an edge is in a real film's gap isn't settled.", "check_against_measurements": "In HSE06, eleven vertical levels in amorphous oxides were 0.9 eV from measured absorption, photoemission and detrapping energies (root mean square), which misses our bar of 0.6, though an absorption also has the attraction that these leave out. The error in a change was 1.2 eV, against 2.1 for predicting none. HSE06's thermodynamic levels in two silicate glasses failed against redox potentials in melts: under 80% of pairs were in order, and changes were worse than predicting none. A melt compensates each charge and these cells don't, and the errors follow the defect's charge, by about 1 eV for each unit.", "definitions": "A level is the Fermi level at which two relaxed charges are equal in energy, whatever barrier lies between them. A vertical level keeps the atoms of its first charge, and has no attraction between electron and hole. Each method's edges are its own highest filled and lowest empty levels of the same cell with nothing added. They can be tail states, and they and the film's own traps can lie on the miscoordinated atoms that a fast quench leaves. U is the level at which a charge gains an electron less that at which it loses one. A carrier counts as spread if under about half of it lies in a sphere of 15 atoms' volume. So small a cell can't hold a shallow, hydrogen-like state. A state with no unpaired electron is spin-restricted. Each method has its own state of each charge, which is the lowest that it found, except that one with a spread carrier has to be 0.7 eV lower to count. Charges that weren't tried can be lower, as the film itself can trap further carriers. A bond is any contact within 0.45 Å of the covalent radii's sum that no third atom bridges at over 80°. An atom's spin or share is that in its Voronoi cell.", "charges_tried": ["+2", "+1", "0"], "site": "3 of 6", "the_host_cells_atoms_by_number_of_bonds_in_r2scan": {"Ga": {"4": 22, "5": 18, "6": 2}, "O": {"2": 3, "3": 56, "4": 4}}, "structure_before_relaxing_made_from_the_r2scan_host": {"lattice_angstrom": [[10.806, -0.07, -0.035], [-0.07, 10.583, -0.112], [-0.035, -0.112, 10.745]], "positions_angstrom": {"Ga1": [9.25, 9.66, 7.67], "Ga2": [9.23, 6.94, 7.1], "Ga3": [9.33, 4.71, 9.43], "Ga4": [7.07, 9.95, 10.01], "Ga5": [5.19, 6.93, 9.35], "Ga6": [2.98, 9.05, 2.95], "Ga7": [3.52, 6.32, 3.69], "Ga8": [4.7, 2.98, 5.58], "Ga9": [5.3, 7.41, 1.64], "Ga10": [4.58, 8.32, 5.96], "Ga11": [6.98, 2.64, 0.25], "Ga12": [6.96, 1.22, 7.16], "Ga13": [1.47, 4.55, 2.58], "Ga14": [0.19, 9.32, 2.29], "Ga15": [6.44, 6.15, 4.71], "Ga16": [2.56, 6.43, 0.53], "Ga17": [10.35, 1.29, 6.19], "Ga18": [8.07, 5.56, 0.99], "Ga19": [10.37, 1.89, 3.12], "Ga20": [6.03, 4.12, 8.46], "Ga21": [1.74, 10.31, -0.12], "Ga22": [2.32, 7.9, 8.3], "Ga23": [1.24, 3.4, 8.19], "Ga24": [3.61, 5.46, 6.91], "Ga25": [7.68, 8.98, 5.11], "Ga26": [8.5, 3.92, 6.48], "Ga27": [1.06, 5.81, 5.72], "Ga28": [9.66, 6.29, 3.71], "Ga29": [7.96, 0.65, 2.39], "Ga30": [4.7, 3.48, 2.39], "Ga31": [4.65, 10.1, 8.8], "Ga32": [5.39, 0.29, 4.36], "Ga33": [8.11, 8.37, 2.28], "Ga34": [7.47, 3.68, 3.42], "Ga35": [2.36, 1.11, 4.75], "Ga36": [1.15, 9.05, 5.66], "Ga37": [2.24, 0.47, 7.78], "Ga38": [9.81, 0.41, 0.25], "Ga39": [1.0, 3.13, 0.18], "Ga40": [4.85, 0.37, 1.41], "Ga41": [10.54, 7.56, 10.1], "Ga42": [3.93, 2.06, 10.05], "O43": [7.3, 3.02, 7.6], "O44": [4.03, 2.16, 1.29], "O45": [7.8, 7.31, 4.15], "O46": [8.97, 5.25, 7.72], "O47": [2.43, 10.4, 5.97], "O48": [5.88, 9.41, 5.22], "O49": [7.6, 4.71, 5.08], "O50": [1.52, 7.55, 6.65], "O51": [6.42, -0.01, 8.35], "O52": [4.71, 4.01, 7.12], "O53": [0.65, 1.14, 10.65], "O54": [0.64, 2.98, 2.08], "O55": [6.47, 5.82, 8.82], "O56": [2.88, 5.59, 5.24], "O57": [3.67, 0.01, 10.57], "O58": [6.49, 3.72, 1.75], "O59": [2.41, 3.07, 9.69], "O60": [0.94, 1.73, 7.51], "O61": [1.57, 7.26, 9.98], "O62": [0.52, 1.32, 4.57], "O63": [8.13, 8.39, 6.76], "O64": [10.63, 9.95, 6.46], "O65": [3.3, 4.61, 2.74], "O66": [6.13, 0.89, 2.8], "O67": [9.85, 7.72, 2.46], "O68": [3.65, 0.28, 3.68], "O69": [5.66, 8.67, 9.78], "O70": [8.1, 9.8, 3.56], "O71": [9.49, 6.14, 10.61], "O72": [8.54, 1.73, 0.84], "O73": [4.73, 9.13, 1.98], "O74": [5.32, 6.62, 6.1], "O75": [4.41, 6.54, 0.26], "O76": [7.93, 4.1, 10.45], "O77": [6.15, 0.88, 0.12], "O78": [3.61, 6.48, 8.43], "O79": [10.01, 7.96, 8.4], "O80": [10.68, 3.52, 9.43], "O81": [7.88, 9.71, 0.99], "O82": [1.64, 4.89, 7.27], "O83": [8.57, 0.55, 6.6], "O84": [5.33, 6.34, 3.2], "O85": [2.98, 2.71, 5.21], "O86": [10.66, 9.24, 0.26], "O87": [1.43, 5.0, 0.78], "O88": [1.9, 9.82, 1.63], "O89": [10.09, 0.29, 2.22], "O90": [3.86, 1.15, 8.33], "O91": [1.13, 9.03, 3.87], "O92": [0.55, 5.44, 3.86], "O93": [7.11, 7.12, 1.27], "O94": [5.56, 3.56, 4.05], "O95": [5.72, 1.45, 5.79], "O96": [3.53, 8.1, 4.49], "O97": [8.68, 5.05, 2.66], "O98": [2.68, 7.2, 2.23], "O99": [8.57, 2.17, 3.53], "O100": [9.99, 3.09, 6.06], "O101": [3.92, 8.87, 7.59], "O102": [8.78, 10.36, 9.31], "O103": [1.69, 9.66, 8.81], "O104": [5.48, 3.07, 9.85], "O105": [10.1, 6.5, 5.55]}}, "gap_in_hse06_ev": 3.79, "gap_in_r2scan_ev": 2.62, "levels": [{"charges": "+2/+1", "above_valence_edge_in_hse06_ev": 1.26, "below_conduction_edge_in_hse06_ev": 2.53, "above_valence_edge_in_r2scan_ev": 0.11}, {"charges": "+1/0", "above_valence_edge_in_hse06_ev": 0.72, "below_conduction_edge_in_hse06_ev": 3.07, "above_valence_edge_in_r2scan_ev": 0.04}, {"charges": "+2/0", "above_valence_edge_in_hse06_ev": 0.99, "below_conduction_edge_in_hse06_ev": 2.8, "above_valence_edge_in_r2scan_ev": 0.07}], "vertical_levels": [{"from_charge": "+1", "to_charge": "0", "above_valence_edge_in_hse06_ev": 2.37, "below_conduction_edge_in_hse06_ev": 1.42}], "u_by_charge_in_hse06_ev": {"+1": -0.53}, "states_in_hse06": [{"charge": "+2", "unpaired_electrons": 0, "carriers": "bound", "lowest_of_the_charges_tried_at_fermi_levels": "below 0.99 eV", "correction_included_in_hse06_ev": 0.6, "new_bonds_between_anions": ["O72–O77 at 1.44 Å"], "trapped_pairs": [{"what": "two holes, in a new bond", "mainly_on": [{"atom": "O72", "bonds": "O at 1.44, Ga at 1.97, Ga at 2.02 Å"}, {"atom": "O77", "bonds": "O at 1.44, Ga at 1.84, Ga at 2.12 Å"}]}], "other_minima": [{"uncorrected_energy_over_this_in_hse06_ev": 0.07, "unpaired_electrons": 0}], "unpaired_electrons_tried_in_either_method": [0], "starts": {"HSE06": 2, "r²SCAN": 17}, "largest_force_ev_per_angstrom": 0.029, "relaxed_positions_of_atoms_that_moved_over_0.15_angstrom": {"Ga11": [6.72, 3.17, 0.2], "Ga18": [8.26, 5.75, 1.04], "Ga20": [5.96, 4.13, 8.31], "Ga25": [7.74, 9.13, 5.22], "Ga40": [4.49, 0.36, 1.72], "O51": [6.38, 0.2, 8.6], "O57": [3.84, 0.07, 10.63], "O58": [6.38, 3.91, 1.81], "O72": [8.52, 1.6, 0.75], "O76": [8.03, 4.23, 10.59], "O77": [7.32, 1.45, -0.04], "O83": [8.48, 0.38, 6.55], "O99": [8.54, 2.23, 3.36], "O100": [9.85, 2.97, 5.94], "O102": [8.87, 10.22, 9.31], "O104": [5.33, 3.14, 9.75]}}, {"charge": "+1", "unpaired_electrons": 1, "carriers": "bound", "correction_included_in_hse06_ev": 0.16, "atoms_with_most_spin": [{"atom": "O72", "spin": 0.6, "bonds": "Ga at 1.94, Ga at 2.03, Ga at 2.07 Å"}, {"atom": "O77", "spin": 0.38, "bonds": "Ga at 1.92, Ga at 1.96, Ga at 1.99 Å"}], "other_minima": [{"uncorrected_energy_over_this_in_hse06_ev": 0.33, "unpaired_electrons": 1}], "unpaired_electrons_tried_in_either_method": [1], "starts": {"HSE06": 6, "r²SCAN": 9}, "largest_force_ev_per_angstrom": 0.026, "relaxed_positions_of_atoms_that_moved_over_0.15_angstrom": {"Ga11": [6.88, 2.79, 0.26], "O72": [8.35, 1.64, 0.76], "O77": [6.3, 0.91, 0.23]}}, {"charge": "0", "unpaired_electrons": 0, "lowest_of_the_charges_tried_at_fermi_levels": "above 0.99 eV", "unpaired_electrons_tried_in_either_method": [0], "starts": {"HSE06": 2, "r²SCAN": 3}, "largest_force_ev_per_angstrom": 0.023}]}